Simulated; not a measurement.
{"formula": "Sr2LaIn3", "space_group": "Cmmm", "property": "electric field gradients and quadrupole couplings", "method": {"name": "r²SCAN", "program": "dft", "known_error": "In our tests on 74 crystals, 83 quadrupole couplings of various elements lay typically 10% from the measured ones, and within 25% four times in five, though small ones can be far off."}, "notes": ["The gradients are for atoms at rest. Vzz is the tensor's principal value of largest size. A coupling is the size of eQVzz/h, for the isotope's tabulated quadrupole moment Q (Stone, IAEA, INDC(NDS)-0833, 2021). A site's number counts its element's sites in the structure's order.", "Spin–orbit coupling is left out, which can move the gradients at and beside In. In our tests it moved some heavy elements' by next to nothing, and Bi's in Bi₂Se₃ by over half."], "caution": "Some of these results are doubtful; see the notes after them.", "structure": {"cell": {"a": 5.678, "b": 17.08, "c": 8.047}, "sites": [["Sr", "2a", 0, 0, 0], ["Sr", "2d", 0, 0, 0.5], ["Sr", "4i", 0, 0.3333, 0], ["La", "4j", 0, 0.3397, 0.5], ["In", "4l", 0, 0.5, 0.2485], ["In", "8n", 0, 0.1708, 0.2606]], "relaxed_in": "r²SCAN", "starting_structure": "a calculated one from the Alexandria database"}, "values": {"sites": {"Sr1": {"Vzz_1e21_V_per_m2": -1.35, "asymmetry": 0.14, "isotope": "87Sr", "quadrupole_coupling_size_MHz": 9.96, "highest_NQR_line_MHz": 1.66}, "Sr2": {"Vzz_1e21_V_per_m2": 1.68, "asymmetry": 0.68, "isotope": "87Sr", "quadrupole_coupling_size_MHz": 12.4, "highest_NQR_line_MHz": 1.99}, "Sr3": {"Vzz_1e21_V_per_m2": -1.44, "asymmetry": 0.79, "isotope": "87Sr", "quadrupole_coupling_size_MHz": 10.6, "highest_NQR_line_MHz": 1.67}, "La": {"Vzz_1e21_V_per_m2": -1.47, "asymmetry": 0.05, "isotope": "139La", "quadrupole_coupling_size_MHz": 7.34, "highest_NQR_line_MHz": 1.57}, "In1": {"Vzz_1e21_V_per_m2": -3.41, "asymmetry": 0.75, "Vzz_axis": "along b", "isotope": "115In", "quadrupole_coupling_size_MHz": 63.6, "highest_NQR_line_MHz": 10.1}, "In2": {"Vzz_1e21_V_per_m2": -1.27, "asymmetry": 0.84, "Vzz_axis": "along a", "isotope": "115In", "quadrupole_coupling_size_MHz": 23.8, "highest_NQR_line_MHz": 3.73}}}, "ground_state": {"method": "r²SCAN", "program": "dft", "energy_above_hull_meV_per_atom": 26, "magnetic_order": "none"}, "notes_on_the_results": {"notes": ["By Löwdin's projections, In1's p orbital along the axis of Vzz holds 0.74 electrons, and the two across it 0.72 each on average; In2's p orbital along the axis of Vzz holds 0.71 electrons, and the two across it 0.71 each on average. These counts move charge from anions to cations, so they compare only between sites with like neighbours, and to about 0.03 electron. In our tests an imbalance of under 0.2 electron followed the gradient poorly.", "At Sr1, Sr2, Sr3 and La, a coarser mesh of k-points may change the gradient by up to a quarter, or by 0.04 × 10²¹ V/m² where it is small.", "Where the asymmetry is near 1, Vzz's sign and axis say little."]}, "run_times": {"this_property": ["r²SCAN single point with electric field gradients, 2 runs (12 atoms): 11 s (216 k-points) and 19 s (480 k-points) on 16 vCPUs (AMD EPYC).", "r²SCAN single point (12 atoms, 216 k-points): 17 s on 16 vCPUs (AMD EPYC).", "Together these used 13 vCPU-minutes."]}}